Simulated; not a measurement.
{"formula": "Ti2Mn3Ru", "space_group": "P6_3/mmc", "property": "plasma frequency and Fermi velocity", "method": {"name": "r²SCAN", "program": "The DFT code and BoltzTraP2 26.3.1", "known_error": "In our tests on 28 metals, its plasma frequencies missed the measured ones by 13% in the median and were mostly too high, most of all in the magnets Fe and FeSn, at 1.7 and 2.6 times the measured."}, "notes": ["BoltzTraP2 interpolated the bands from 720 irreducible k-points. The sums over the Fermi surface are at 300 K, without spin–orbit coupling, averaged over magnetic domains. The plasma frequency is Drude's, unscreened. All electrons are taken to have one mean free path λ, which isn't calculated. Correlations that make electrons heavier are left out.", "These are the figures of the magnetic order that is given, and can change much with that order.", "The remaining notes are on the crystal's structure and ground state.", "A non-collinear magnetic order, of which none was calculated, may be lower.", "r²SCAN can give a metal moments that are too large, or that the real one lacks, and can choose the wrong order."], "caution": "The crystal's structure or ground state is in some doubt; see the notes after the results.", "values": {"plasma_frequency_eV": 1.74, "rms_fermi_velocity_1e5_m_per_s": 1.79, "resistivity_times_mean_free_path_1e-16_ohm_m2": 31.6, "lowest_plasma_frequency_eV": 1.59, "highest_plasma_frequency_eV": 2.01, "resistivity_times_mean_free_path_along_best_axis_1e-16_ohm_m2": 25.0, "resistivity_times_mean_free_path_along_worst_axis_1e-16_ohm_m2": 36.4}, "structure": {"cell": {"a": 4.899, "c": 8.155}, "sites": [["Ti", "4f", "1/3", "2/3", 0.0682], ["Mn", "6h", 0.8272, 0.6544, 0.25], ["Ru", "2a", 0, 0, 0]], "relaxed_in": "r²SCAN", "starting_structure": "a calculated one from the Alexandria database"}, "ground_state": {"method": "r²SCAN", "program": "dft", "energy_above_hull_meV_per_atom": 118, "magnetic_order": "antiferromagnetic"}, "notes_on_the_results": {"notes": ["The plasma frequency is 1.59 eV in the ab plane and 2.01 along c, with a root mean square of 1.74. On their own k-mesh, these sums have 0.51 states per eV and atom at the Fermi level.", "The resistivity times λ is 36.4 × 10⁻¹⁶ Ω m² in the ab plane and 25.0 along c, with a harmonic mean of 31.6.", "The remaining notes are on the crystal's structure and ground state.", "In its magnetic order, a distortion strains the crystal by up to 1.1% and shifts atoms by up to 0.06 Å, which is averaged out in the structure that is given."]}, "run_times": {"this_property": ["r²SCAN single point with band energies, 12 runs (24 atoms, 240 k-points, spin-polarised): from 46 s (bands at 117 k-points) to 5.1 min (bands at 287 k-points) on 16 vCPUs, summing to 31 min.", "BoltzTraP2, band interpolation and Boltzmann transport, 4 runs (24 atoms, 28 bands): from 6 s (52 irreducible k-points) to 11 s (720 irreducible k-points) on 4 vCPUs (AMD EPYC), summing to 32 s.", "Together these used 8.3 vCPU-hours."]}}